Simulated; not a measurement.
{"formula": "AgZnInTe3", "space_group": "Cm", "property": "point defect", "of": {"defect": "Sr on Ag's site"}, "method": {"name": "r²SCAN+rVV10 supercell at one k-point, searched from several starting structures in PBEsol, corrected for its size, and set against HSE06's band edges", "program": "VASP 6.6.1, with our DFT code for the band edges and the permittivity, and pydefect 0.10.1 for the correction", "known_error": "Twenty donors' levels were 0.15 eV from measured ones on average, but the seven deeper than 0.1 eV were 0.4 off and the worst 1.4; formation energies were 0.5 eV off for Schottky and Frenkel pairs, nearly all in halides, and a like calculation of neutral oxygen vacancies was 0.8 eV off."}, "notes": ["Charges from +1 to −1 were calculated, in a supercell of 48 atoms whose images lie 10.9 Å apart. There, at one mean-value k-point, away from Γ, VASP relaxed twelve defect structures with PBEsol, and then, with r²SCAN+rVV10, the best at each charge that the defect held. A relaxation stops, often at its first step in the second functional, once it is predicted to gain under 4 meV more in the first or 8 meV in the second, and that gain is counted. One that runs out of steps may have up to 50 meV left. The size correction (after Kumagai and Oba) uses a static permittivity of 11.3 to 12.0 by axis.", "Only the nearest neighbours are listed, so longer bonds may be left out.", "The remaining notes are on the crystal's structure and ground state.", "r²SCAN+rVV10 puts Cu's and Ag's filled d levels too high, so such a compound's gap is typically 0.6 to 1.1 eV too narrow, and can close.", "With spin–orbit coupling a gap in r²SCAN+rVV10 is usually too narrow, so it needn't be nearer the real one than the gap without."], "caution": "Some of these results are doubtful; see the notes after them.", "structure": {"cell": {"a": 14.823, "b": 4.45, "c": 6.367, "beta": 115.52}, "sites": [["Ag", "2a", 0, 0, 0], ["Zn", "2a", 0.3389, 0, 0.3382], ["In", "2a", 0.6688, 0, 0.6552], ["Te", "2a", 0.1746, 0, 0.9364], ["Te", "2a", 0.4945, 0, 0.2489], ["Te", "2a", 0.8377, 0, 0.5656]], "relaxed_in": "r²SCAN+rVV10", "starting_structure": "a calculated one, made by putting other elements into a structure from the Materials Project or the Crystallography Open Database and relaxing it with the learned potential PET-OMat"}, "values": {"host_band_gap_eV": 1.02, "stable_charges": [1, 0], "transition_levels": [{"charges": "+1/0", "above_valence_band_eV": 1.01, "below_conduction_band_eV": 0.01, "kind": "shallow donor"}], "formation_energy_with_fermi_level_at_valence_band_top_eV": {"+1": 1.23, "0": 2.24, "-1": 3.74}, "formation_energy_with_fermi_level_in_mid_gap_eV": 1.74, "growth_for_these_energies": {"favours_the_defect": "most", "chemical_potentials_from_elements_at_0_K_eV": {"Sr": -3.72, "Ag": 0.0}, "in_equilibrium_with": ["the phases into which the crystal would decompose, in its place", "elemental Ag", "solid ZnTe from the Materials Project", "solid AgInTe₂ from the Materials Project", "solid SrTe from the Materials Project", "solid ZnIn₂Te₄ from the Materials Project"]}}, "ground_state": {"method": "r²SCAN+rVV10", "program": "our DFT code", "energy_above_hull_meV_per_atom": 14, "magnetic_order": "none"}, "notes_on_the_results": {"notes": ["Aligned by the mean electrostatic potential, HSE06's valence-band top lies 0.27 eV below r²SCAN+rVV10's, and its conduction-band bottom 0.19 eV above r²SCAN+rVV10's, whose gap is 0.55 eV with the supercell's settings. These values leave out spin–orbit coupling, which narrows the ground state's gap by 0.12 eV. Unless it is said below, a deep level stays put while those edges move, so its depth changes by that edge's shift.", "The level (+1/0) is shallow: no deeper state of its electron was found by a search that began in PBEsol, and a hydrogen-like model with a calculated band mass of 0.11 free-electron masses binds it by roughly 0.011 eV. No negative state was found to be stable in the gap (though the crossing (+1/−1) lies only 0.23 eV inside the conduction band).", "At a charge of +1, it has 4 Te at 3.08 to 3.12 Å, where Ag had 4 Te at 2.75 to 2.79 Å.", "At a charge of −1 it or the atoms near it can rearrange, but the best such structure that was found misses being stable by 0.48 eV where it comes nearest: it has 5 Te at 3.08 to 3.35 Å, where Ag had 4 Te at 2.75 to 2.79 Å, and lies 0.8 Å off the site, and one Te atom has moved 1.3 Å towards the defect's site.", "These energies put the crystal 14 meV per atom above its competing phases of other formulas, which is within the functional's error, so it is taken as level with them, which narrows the chemical potentials' range or fixes them.", "At a charge of −1 at least one starting structure didn't settle, or rearranged the whole cell, and is left out."]}, "run_times": {"this_property": ["Our DFT code, r²SCAN single point, 2 runs (6 atoms): 9 s (48 k-points) and 20 s (192 k-points) on 4 vCPUs (AMD EPYC).", "Our DFT code, r²SCAN single point with band energies (6 atoms, 135 k-points, bands at 164 k-points): 15 s on 16 vCPUs (AMD EPYC).", "Our DFT code, r²SCAN single point with band energies, 2 runs (6 atoms, 135 k-points): 21 s (bands at 16 k-points) and 30 s (bands at 4 k-points) on 4 vCPUs (AMD EPYC).", "Our DFT code, HSE06 single point with band energies (6 atoms, 72 k-points, bands at 1 k-point): 72 s on 16 vCPUs (AMD EPYC).", "Our DFT code, HSE06 single point (6 atoms, 72 k-points): 63 s on 16 vCPUs (AMD EPYC).", "Our DFT code, r²SCAN DFPT Γ-point phonons, permittivity and Born charges with their ground state (6 atoms, 192 k-points, further k-points of its own for the field's response): 1.7 min on 16 vCPUs (AMD EPYC).", "pydefect, finite-size charge corrections, 19 runs: 2 to 3 s each on 4 vCPUs (AMD EPYC), summing to 42 s.", "Its runs, timed or not, include those on the perfect crystal, and any on an element, but not those behind its hull of competing phases."]}}